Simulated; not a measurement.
{"formula": "Cu2AuSiS4", "space_group": "I-42m", "property": "plasma frequency and Fermi velocity", "method": {"name": "r²SCAN", "program": "The DFT code and BoltzTraP2 26.3.1", "known_error": "In our tests on 28 metals, its plasma frequencies missed the measured ones by 13% in the median and were mostly too high, most of all in the magnets Fe and FeSn, at 1.7 and 2.6 times the measured."}, "notes": ["BoltzTraP2 interpolated the bands from 153 irreducible k-points. The sums over the Fermi surface are at 300 K, without spin–orbit coupling. The plasma frequency is Drude's, unscreened. All electrons are taken to have one mean free path λ, which isn't calculated. Correlations that make electrons heavier are left out."], "structure": {"cell": {"a": 5.423, "c": 10.081}, "sites": [["Cu", "4d", 0, 0.5, 0.25], ["Au", "2a", 0, 0, 0], ["Si", "2b", 0, 0, 0.5], ["S", "8i", 0.2235, 0.2235, 0.3726]], "relaxed_in": "r²SCAN", "starting_structure": "a calculated one from the Alexandria database"}, "values": {"plasma_frequency_eV": 2.25, "rms_fermi_velocity_1e5_m_per_s": 2.14, "resistivity_times_mean_free_path_1e-16_ohm_m2": 22.5, "lowest_plasma_frequency_eV": 1.9, "highest_plasma_frequency_eV": 2.41, "resistivity_times_mean_free_path_along_best_axis_1e-16_ohm_m2": 19.4, "resistivity_times_mean_free_path_along_worst_axis_1e-16_ohm_m2": 33.4}, "ground_state": {"method": "r²SCAN", "program": "dft", "energy_above_hull_meV_per_atom": 67, "magnetic_order": "none"}, "notes_on_the_results": {"notes": ["The plasma frequency is 2.41 eV in the ab plane and 1.90 along c, with a root mean square of 2.25. On their own k-mesh, these sums have 0.79 states per eV and atom at the Fermi level.", "The resistivity times λ is 19.4 × 10⁻¹⁶ Ω m² in the ab plane and 33.4 along c, with a harmonic mean of 22.5."]}, "run_times": {"this_property": ["r²SCAN single point with band energies, 2 runs (8 atoms, 288 k-points): 19 s (bands at 66 k-points) and 19 s (bands at 153 k-points) on 4 vCPUs.", "r²SCAN single point with band energies (8 atoms, 288 k-points, bands at 320 k-points): 26 s on 16 vCPUs (Intel Xeon).", "BoltzTraP2, band interpolation and Boltzmann transport, 2 runs (8 atoms, 3 bands): 3 s (66 irreducible k-points) and 3 s (153 irreducible k-points) on 4 vCPUs (AMD EPYC).", "Together these used 9.9 vCPU-minutes."]}}